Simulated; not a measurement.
{"formula": "Sc2AuGa", "space_group": "P4/mmm", "property": "electric field gradients and quadrupole couplings", "method": {"name": "r²SCAN", "program": "dft", "known_error": "These runs use's own PAW data, which differ from the ground state's."}, "notes": ["The gradients are for atoms at rest. Vzz is the tensor's principal value of largest size. A coupling is the size of eQVzz/h, for the isotope's tabulated quadrupole moment Q (Stone, IAEA, INDC(NDS)-0833, 2021).", "Spin–orbit coupling is left out, which can move the gradients at and beside Au. In our tests it moved some heavy elements' by next to nothing, and Bi's in Bi₂Se₃ by over half."], "caution": "Some of these results are doubtful; see the notes after them.", "structure": {"cell": {"a": 4.755, "c": 3.393}, "sites": [["Sc", "2e", 0, 0.5, 0.5], ["Au", "1a", 0, 0, 0], ["Ga", "1c", 0.5, 0.5, 0]], "relaxed_in": "r²SCAN", "starting_structure": "a calculated one from the Alexandria database"}, "values": {"sites": {"Sc": {"Vzz_1e21_V_per_m2": -1.38, "asymmetry": 0.82, "isotope": "45Sc", "quadrupole_coupling_size_MHz": 7.34, "highest_NQR_line_MHz": 1.46}, "Au": {"Vzz_1e21_V_per_m2": 1.66, "asymmetry": 0.0, "Vzz_axis": "along c", "isotope": "197Au", "quadrupole_coupling_size_MHz": 21.9, "highest_NQR_line_MHz": 11.0}, "Ga": {"Vzz_1e21_V_per_m2": 0.51, "asymmetry": 0.0, "isotope": "69Ga", "quadrupole_coupling_size_MHz": 2.11, "highest_NQR_line_MHz": 1.06}}}, "ground_state": {"method": "r²SCAN", "program": "dft", "energy_above_hull_meV_per_atom": 28, "magnetic_order": "none"}, "notes_on_the_results": {"notes": ["By Löwdin's projections in the DFT code, Au's d orbitals hold 9.58 electrons, and dxy + dx²−y² − (dxz + dyz)/2 − dz² is 0.00, with z along the axis of Vzz. These counts move charge from anions to cations, so they compare only between sites with like neighbours, and to about 0.03 electron. A positive imbalance makes Vzz more positive, but uneven p orbitals, which aren't counted, often outweigh it.", "The gradient at Au is less sure than the known error says. Those of linear gold(I) were 11 to 38% too small, and those of square-planar gold(III) up to 1.9 mm/s off, most of all where the measured one is near zero.", "At Sc and Ga, a coarser mesh of k-points may change the gradient by up to a quarter, or by 0.04 × 10²¹ V/m² where it is small.", "Where the asymmetry is near 1, Vzz's sign and axis say little."]}, "run_times": {"this_property": ["r²SCAN single point with electric field gradients (4 atoms, 12,716 k-points): 77 s on 4 vCPUs (Intel Xeon).", "r²SCAN single point with electric field gradients on a coarser k-mesh as a check (4 atoms, 4,896 k-points): 28 s on 4 vCPUs (Intel Xeon).", "r²SCAN single point (4 atoms, 2,600 k-points): 18 s on 4 vCPUs (AMD EPYC).", "Together these used 8.2 vCPU-minutes."]}}